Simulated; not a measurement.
{"formula": "NbRhPdAu", "space_group": "I-4m2", "property": "relaxed structure and formation energy", "method": {"name": "r²SCAN", "program": "our DFT code", "known_error": "On alloys and other crystals with few anions or none in our tests, it missed measured formation enthalpies by 0.05 eV per atom and volumes by 1.5% on average. Its competing phases and elements may have used any of our builds. Put on one zero, their energies agreed within 0.13 meV per atom in nine of ten, but about one magnetic run in fifty ended in another state."}, "notes": ["A learned potential took the relaxation's first steps, and DFT finished it. No distortion of lower symmetry was looked for, except any that an order of spins or orbitals brings, so the crystal may be unstable against one.", "The values with spin–orbit coupling rest on a further run, with no atom moved. All the others leave it out. In our tests on six compounds, our DFT code and VASP differed by 0.01 eV per atom on average in the coupling's effect on the formation energy.", "The hull is built from a list of measured and predicted phases of these elements, in the same method. Most of those were relaxed by a learned potential and then loosely by DFT, which in a few left the potential's cell as it was.", "In our tests the cohesive energies of 22 transition metals missed by 0.4 eV per atom on average, and a compound carries its elements' errors in proportion.", "The states at the Fermi level are averaged over about 0.1 eV.", "The formation energy is relative to bcc Nb, fcc Rh, fcc Pd (ferromagnetic in r²SCAN, unlike the real metal; the moments lower that metal by about 10 meV per Pd atom) and fcc Au.", "Our list of phases has no other structure of this formula, so none was compared."], "structure": {"cell": {"a": 4.02, "c": 7.732}, "sites": [["Nb", "2a", 0, 0, 0], ["Rh", "2c", 0, 0.5, 0.25], ["Pd", "2d", 0, 0.5, 0.75], ["Au", "2b", 0, 0, 0.5]], "relaxed_in": "r²SCAN", "before_relaxation": {"source": "a calculated one from the Alexandria database", "space_group": "I-4m2", "cell": {"a": 4.051, "c": 7.825}, "sites": [["Nb", "2a", 0, 0, 0], ["Rh", "2c", 0, 0.5, 0.25], ["Pd", "2d", 0, 0.5, 0.75], ["Au", "2b", 0, 0, 0.5]]}}, "values": {"formation_energy_eV_per_atom": -0.384, "energy_above_hull_meV_per_atom": 30, "cohesive_energy_eV_per_atom": 5.23, "band_gap_eV": 0.0, "states_at_fermi_level_per_eV_per_atom": 0.42, "unenhanced_sommerfeld_coefficient_mJ_per_K2_per_mol_of_atoms": 0.98, "density_g_per_cm3": 13.26, "volume_Å3_per_atom": 15.62, "magnetic_order": "none", "formation_energy_with_spin_orbit_eV_per_atom": -0.4, "band_gap_with_spin_orbit_eV": 0.0, "states_at_fermi_level_with_spin_orbit_per_eV_per_atom": 0.42, "dimensions_of_bonding": 3, "is_polar": false, "nearest_neighbours_Å": {"Nb–Pd": 2.79, "Nb–Rh": 2.79, "Rh–Au": 2.79}, "neighbours": {"Nb": "4 Rh at 2.79 Å, 4 Pd at 2.79 Å and 4 Au at 2.84 Å [cuboctahedron]", "Rh": "4 Nb at 2.79 Å, 4 Au at 2.79 Å and 4 Pd at 2.84 Å [cuboctahedron]", "Pd": "4 Nb at 2.79 Å, 4 Au at 2.79 Å and 4 Rh at 2.84 Å [cuboctahedron]", "Au": "4 Rh at 2.79 Å, 4 Pd at 2.79 Å and 4 Nb at 2.84 Å [cuboctahedron]"}, "lowest_mixture_of_other_formulas": [{"formula": "NbPd2Au2", "space_group": "C2/m", "share_of_atoms": 0.417, "formation_energy_eV_per_atom": -0.324, "structure_is_by_analogy": true}, {"formula": "NbRh3", "space_group": "P6_3/mmc", "share_of_atoms": 0.333, "formation_energy_eV_per_atom": -0.582, "structure_is_from": "the Materials Project"}, {"formula": "NbPdAu", "space_group": "Pnma", "share_of_atoms": 0.25, "formation_energy_eV_per_atom": -0.342, "structure_is_from": "Alexandria"}], "energy_above_that_mixture_meV_per_atom": 30}, "notes_on_the_results": {"notes": ["No lower state came from starting with parallel or opposed spins."]}, "run_times": {"relaxation_and_ground_state": ["The learned potential PET-MAD, first guess at the structure, which DFT may not use (4 atoms): 13 s on 4 vCPUs (AMD EPYC).", "Our DFT code, r²SCAN single point, 8 runs: from 6 s (4 atoms, 576 k-points, light settings) to 31 s (8 atoms, 288 k-points, spin-polarised, light settings) on 4 vCPUs (AMD EPYC), summing to 2.0 min.", "Our DFT code, r²SCAN relaxation (4 atoms, 600 k-points, 5 steps): 14 s on 4 vCPUs (AMD EPYC).", "Our DFT code, r²SCAN relaxation (4 atoms, 3,456 k-points, 3 steps): 15 s on 16 vCPUs (AMD EPYC).", "Our DFT code, r²SCAN single point with band energies (4 atoms, 800 k-points, bands at 301 k-points): 21 s on 4 vCPUs (AMD EPYC).", "Our DFT code, r²SCAN single point with density of states (4 atoms, 14×14×14 k-mesh): 22 s on 4 vCPUs (AMD EPYC).", "Our DFT code, r²SCAN+SOC single point with density of states (4 atoms, 14×14×14 k-mesh): 22 s on 16 vCPUs (AMD EPYC).", "Together these used 23 vCPU-minutes."]}}